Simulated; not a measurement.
{"formula": "Na2Ca2IrO6", "space_group": "C2/m", "property": "effective masses", "method": {"name": "r²SCAN without spin–orbit coupling or phonons, as the bare bands' conductivity masses, averaged over each edge's carriers at 300 K", "program": "The DFT code and BoltzTraP2 26.3.1"}, "notes": ["A carrier's mass is the harmonic mean over directions.", "The distance to the next band is the least at one k-point, among the states within 0.1 eV of the edge.", "Spin–orbit coupling on its heavy atoms can change the masses markedly.", "The moments are held in their order, which a real crystal may have lost at 300 K. Another order, even of nearly the same energy, can halve or double a heavy mass.", "Values are capped at 50 mₑ. A heavier mass is only rough, and the interpolation's noise can make it far too light.", "The remaining notes are on the crystal's structure and ground state.", "With spin–orbit coupling a gap in r²SCAN is usually too narrow, so it needn't be nearer the real one than the gap without.", "The magnetic orders were compared without spin–orbit coupling, which is strong on Ir, and can change which is lowest.", "r²SCAN can choose the wrong magnetic order, or give one to a crystal that really has none."], "caution": "Some of these results are doubtful; see the notes after them.", "values": {"electron_mass_mₑ": 9.2, "electron_masses_by_direction_mₑ": {"along a": 3.5, "along b": 28, "normal to the ab plane": "over 50"}, "electron_density_of_states_mass_mₑ": 14, "effective_density_of_conduction_states_at_300_K_per_cm3": 1.3e+21, "distance_to_the_next_conduction_band_of_its_spin_eV": 0.0, "hole_mass_mₑ": 17, "hole_masses_by_direction_mₑ": {"along b": 11, "at 3° from a": 15, "at 3° from the normal to the ab plane": 48}, "hole_density_of_states_mass_mₑ": 15, "effective_density_of_valence_states_at_300_K_per_cm3": 1.5e+21, "distance_to_the_next_valence_band_of_its_spin_eV": 0.0}, "structure": {"cell": {"a": 5.774, "b": 9.678, "c": 5.774, "beta": 106.97}, "sites": [["Na", "4g", 0, 0.1561, 0], ["Ca", "4h", 0, 0.3377, 0.5], ["Ir", "2c", 0, 0, 0.5], ["O", "4i", 0.2162, 0, 0.2978], ["O", "8j", 0.1973, 0.1461, 0.6973]], "relaxed_in": "r²SCAN", "starting_structure": "a calculated one from the Alexandria database"}, "ground_state": {"method": "r²SCAN", "program": "dft", "energy_above_hull_meV_per_atom": 55, "magnetic_order": "antiferromagnetic"}, "notes_on_the_results": {"notes": ["Electrons: 3.53 mₑ along a, 28.3 along b and 120 normal to the ab plane, with a harmonic mean of 9.18. Their density-of-states mass, with all bands and valleys, is 13.9 mₑ. At the edge's own wavevector, the next band of its spin lies 0.17 eV higher. Among the states within 0.1 eV of the edge, that vertical distance falls to zero.", "The gap of these bands, 1.15 eV, is well under HSE06's, 2.38, so their edges may be other states than the real ones, or have other shapes.", "The magnetic cell is twice as large as the crystal's primitive cell. That folds the bands, so the next band can be the same one, brought from another wavevector.", "The remaining notes are on the crystal's structure and ground state.", "Without a U, the gap in r²SCAN of a compound with moments on an open d shell can be several times too narrow."], "on_the_method": {"known_error": "We have no test on magnets or on bands as narrow as its electrons' and holes', whose masses depend strongly on the functional, and whose real carriers often hop as small polarons."}}, "run_times": {"this_property": ["r²SCAN single point with band energies, 5 runs (22 atoms, 147 k-points, spin-polarised): from 43 s (bands at 118 k-points) to 2.1 min (bands at 320 k-points) on 16 vCPUs (Intel Xeon), summing to 7.2 min.", "BoltzTraP2, band interpolation and Boltzmann transport (22 atoms, 12 bands, 430 irreducible k-points): 7 s on 4 vCPUs (AMD EPYC).", "Together these used 1.9 vCPU-hours."]}}